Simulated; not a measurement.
{"formula": "Bi3OsO7", "space_group": "P2_1", "property": "Bader charges", "method": {"name": "r²SCAN, with Bader's analysis of the density", "program": "our DFT code", "known_error": "In our tests on over 100 crystals, our DFT code's and VASP's mean charges of an element differed by 0.01 e in the median, and by about 0.3 e at most, in perchlorates, where our DFT code's match a calculation with all the electrons."}, "notes": ["Sites are numbered by element in the order of the structure's list, and are given only where an element's atoms differ by 0.05 e or more.", "A Bader charge is not an oxidation state: in a salt it's usually smaller, and in an alloy it also counts how the atoms share the space.", "Our own script averages the atoms' charges, and gives any maximum of the density on a bond between two like atoms of a non-metal or metalloid to those atoms.", "The values leave out spin–orbit coupling.", "The remaining notes are on the crystal's structure and ground state.", "With spin–orbit coupling a gap in r²SCAN is usually too narrow, so it needn't be nearer the real one than the gap without.", "The magnetic orders were compared without spin–orbit coupling, which is strong on Os, and can change which is lowest.", "r²SCAN can choose the wrong magnetic order, or give one to a crystal that really has none."], "caution": "The crystal's structure or ground state is in some doubt; see the notes after the results.", "structure": {"cell": {"a": 6.648, "b": 7.535, "c": 6.67, "beta": 107.87}, "sites": [["Bi", "2a", 0.0006, 0, 0.0201], ["Bi", "2a", 0.4644, 0.2436, 0.9533], ["Bi", "2a", 0.4797, 0.9945, 0.4927], ["Os", "2a", 0.0014, 0.7418, 0.5011], ["O", "2a", 0.0208, 0.7795, 0.7937], ["O", "2a", 0.0469, 0.9918, 0.4538], ["O", "2a", 0.0673, 0.2064, 0.8087], ["O", "2a", 0.3049, 0.7077, 0.5677], ["O", "2a", 0.315, 0.2759, 0.5841], ["O", "2a", 0.3599, 0.9789, 0.1298], ["O", "2a", 0.3628, 0.5359, 0.1473]], "relaxed_in": "r²SCAN", "starting_structure": "a calculated one from the Alexandria database"}, "values": {"mean_charges_e": {"Bi": 1.98, "Os": 2.34, "O": -1.18}, "charges_of_unlike_sites_e": {"Bi1": 2.01, "Bi2": 1.93, "Bi3": 2.0, "O1": -1.15, "O2": -1.07, "O3": -1.18, "O4": -1.14, "O5": -1.19, "O6": -1.28, "O7": -1.27}, "mean_basin_volumes_Å3": {"Bi": 18.0, "Os": 11.1, "O": 13.4}}, "ground_state": {"method": "r²SCAN", "program": "our DFT code", "energy_above_hull_meV_per_atom": 16, "magnetic_order": "antiferromagnetic"}, "notes_on_the_results": {"notes": ["The remaining notes are on the crystal's structure and ground state.", "The crystal's relaxation began in space group C222_1 with 22 atoms in the primitive cell, and didn't keep that symmetry.", "The ground state's band edges weren't searched for again with spin–orbit coupling, so its gap with that may be too wide.", "Without a U, the gap in r²SCAN of a compound with moments on an open d shell can be several times too narrow."]}, "run_times": {"this_property": ["Our DFT code, r²SCAN single point with Bader charges (44 atoms, 75 k-points, spin-polarised): 3.6 min on 16 vCPUs (Intel Xeon)."]}}